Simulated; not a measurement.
{"formula": "Ba3Bi2", "space_group": "P-3m1", "property": "refractive index and optical absorption", "method": {"name": "r²SCAN with spin–orbit coupling, by independent particles, with the shift that would give HSE06's gap without the coupling, and without excitons, local fields or phonons", "program": "dft", "known_error": "In our tests it missed 15 measured gaps of compounds of Tl, Pb or Bi by 0.4 eV on average, mostly too low, and eight refractive indices were 4% too high."}, "notes": ["Each transition is smeared by 0.1 eV, which limits how well an onset is placed.", "The remaining notes are on the crystal's structure and ground state.", "The ground state's two gaps alone don't show whether spin–orbit coupling has inverted the bands.", "Without spin–orbit coupling, the gap in r²SCAN+rVV10 of a compound of Pb, Bi or Po can be far wider than the real one, as it is in PbTe and Bi₂Te₃.", "With spin–orbit coupling a gap in r²SCAN+rVV10 is usually too narrow, unless the bands are inverted, so it needn't be nearer the real one than the gap without."], "values": {"refractive_index_at_long_wavelengths": 3.35, "electronic_permittivity": 11.2, "refractive_index_at_589_nm": 3.4, "refractive_index_at_589_nm_by_polarisation": {"across c": 3.43, "along c": 3.34}, "birefringence_at_long_wavelengths": 0.081, "birefringence_at_589_nm": 0.087, "abbe_number": null, "onset_of_direct_absorption_at_1_per_μm_eV": 0.66, "onset_above_band_gap_eV": 0.24, "onset_of_direct_absorption_at_10_per_μm_eV": 1.27, "direct_absorption_at_589_nm_per_μm": 28, "efficiency_of_an_ideal_solar_cell_0.5_μm_thick_by_direct_absorption_percent": 9.6}, "structure": {"cell": {"a": 5.972, "c": 7.439}, "sites": [["Ba", "1a", 0, 0, 0], ["Ba", "2d", "1/3", "2/3", 0.304], ["Bi", "2d", "1/3", "2/3", 0.7883]], "relaxed_in": "r²SCAN+rVV10", "starting_structure": "a calculated one from the Alexandria database"}, "ground_state": {"method": "r²SCAN+rVV10", "program": "dft", "energy_above_hull_meV_per_atom": 21, "magnetic_order": "none"}, "notes_on_the_results": {"notes": ["Every transition is moved up by 0.02 eV, which without the coupling would make the least direct gap 0.81 eV, as in HSE06. The coupling narrows r²SCAN's least direct gap by 0.24 eV, to 0.56 eV, which the shift makes 0.57 eV. It narrows r²SCAN's band gap by 0.17 eV, and the same change turns the 0.59 eV in HSE06 into 0.42 eV.", "Some polarisation reaches 1 per μm at 0.59 eV, and at 0.73 eV all of them do, a spread of 0.14 eV. By axis, it is first reached at 0.73 eV across c and 0.59 eV along c.", "Up to 8 eV, the mean ε₂, smoothed by 0.1 eV, has peaks of 9.9 at 2.2 eV and 10 at 4.0 eV.", "Light of 589 nm lies above the direct gap, so the index there is the real part of a complex one, which we haven't tested and which can change fast with the wavelength. The mean index doesn't rise from 656 nm to 486, where it is 3.57 and 3.10, so it has no Abbe number.", "Sunlight (AM1.5G) offers 66.8 mA/cm² above the band gap of 0.42 eV, of which a film 500 nm thick on a mirror, with no reflection at its front, absorbs 61.0 by direct transitions. With only the radiative loss of a perfect absorber with that gap, a film's efficiency would be 9.6%.", "Without the coupling, by the same functional and shift, absorption would reach 1 per μm at 0.89 eV, which is 0.30 eV above its band gap of 0.59 eV; the spread between polarisations would be 0.15 eV; at 589 nm the absorption would be 22 per μm and the index 3.66; a film's efficiency would be 14.9%.", "The remaining notes are on the crystal's structure and ground state.", "The crystal's relaxation began in space group C2/m with 15 atoms in the primitive cell, and ended within 0.03 Å of the higher symmetry of space group P-3m1.", "The crystal lies 21 meV per atom above another structure of this formula, one built by analogy with a form of Ba₃P₂, in space group I-42d."]}, "run_times": {"this_property": ["r²SCAN single point, 2 runs (5 atoms): 3 s (48 k-points) and 7 s (240 k-points) on 4 vCPUs (Intel Xeon).", "r²SCAN single point with band energies, 2 runs (5 atoms, 135 k-points): 5 s (bands at 6 k-points) and 10 s (bands at 75 k-points) on 4 vCPUs (Intel Xeon).", "HSE06 single point with band energies (5 atoms, 100 k-points, bands at 1 k-point): 18 s on 16 vCPUs (AMD EPYC).", "r²SCAN+SOC single point with band energies (5 atoms, 100 k-points, with a search for the band edges over many further k-points): 7 s on 16 vCPUs (AMD EPYC).", "r²SCAN+SOC ground state and band symmetries (5 atoms, 144 k-points): 27 s on 16 vCPUs (AMD EPYC).", "r²SCAN+SOC single point with independent-particle optics (5 atoms, 288 k-points, 7,776-point k-mesh for the optics, 168 bands): 7.1 min on 16 vCPUs (AMD EPYC).", "r²SCAN single point with independent-particle optics (5 atoms, 288 k-points, 7,776-point k-mesh for the optics, 84 bands): 51 s on 16 vCPUs (AMD EPYC).", "r²SCAN single point with independent-particle optics (5 atoms, 144 k-points, 84 bands, k·p interpolation between the k-points): 48 s on 4 vCPUs (Intel Xeon).", "Together these used 2.4 vCPU-hours."]}}